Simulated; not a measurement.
{"formula": "La2CoNi3Sb4", "space_group": "P-4m2", "property": "electric field gradients and quadrupole couplings", "method": {"name": "r²SCAN", "program": "dft", "known_error": "In our tests on 74 crystals, none a known magnet or with a U, 83 quadrupole couplings lay typically 10% from the measured ones, but small ones can be far off, and in four salts with nearly degenerate d orbitals Fe's Mössbauer splittings were mostly 1.6 to 3 times too large."}, "notes": ["Spin–orbit coupling is left out, which can move the gradients at and beside Sb. In our tests it moved some heavy elements' by next to nothing, and Bi's in Bi₂Se₃ by over half.", "The gradients are those of the magnetic state, whose order, uneven filling of the orbitals or slight distortion can give a site a gradient or an asymmetry that the structure's symmetry forbids. An NQR line leaves out the hyperfine field of that order, which would split it.", "The remaining notes are on the crystal's structure and ground state.", "r²SCAN puts the magnetic metals Cr, Fe and Co too low in energy beside many of their compounds, so one that has been made can seem unstable, most of all where that element is among its competing phases.", "r²SCAN can give a metal moments that are too large, or that the real one lacks, and can choose the wrong order."], "caution": "Some of these results are doubtful; see the notes after them.", "values": {"sites": null}, "structure": {"cell": {"a": 4.493, "c": 10.088}, "sites": [["La", "2g", 0, 0.5, 0.24], ["Co", "1a", 0, 0, 0], ["Ni", "1b", 0.5, 0.5, 0], ["Ni", "2g", 0, 0.5, 0.6192], ["Sb", "1c", 0.5, 0.5, 0.5], ["Sb", "1d", 0, 0, 0.5], ["Sb", "2g", 0, 0.5, 0.8702]], "relaxed_in": "r²SCAN", "starting_structure": "a calculated one from the Alexandria database"}, "ground_state": {"method": "r²SCAN", "program": "dft", "energy_above_hull_meV_per_atom": 32, "magnetic_order": "antiferromagnetic", "kind_of_order_is_decided_in_this_method": false}, "notes_on_the_results": {"notes": ["The gradients are for atoms at rest. Vzz is the tensor's principal value of largest size, in 10²¹ V/m², and η its asymmetry. C_Q is the size of eQVzz/h, for ¹²¹Sb, which has spin 5/2 and Q = −543 mb (Stone, IAEA, INDC(NDS)-0833, 2021). A site's number counts its element's sites in the structure's order. None is given as a value, since a gradient at Sb didn't settle.", "At Sb1, Vzz = −18.9 along c and η = 0, so ¹²¹Sb has C_Q = 249 MHz and its highest NQR line at 74.6 MHz.", "At Sb2, Vzz = −20.3 along c and η = 0, so ¹²¹Sb has C_Q = 266 MHz and its highest NQR line at 79.8 MHz.", "The gradient at Sb3 didn't settle, since its Vzz of about +0.63 changes by 0.20 on a coarser mesh of k-points.", "By Löwdin's projections, Sb1's p orbital along the axis of Vzz holds 1.32 electrons, and the two across it 1.10 each on average; Sb2's p orbital along the axis of Vzz holds 1.32 electrons, and the two across it 1.10 each on average. These counts move charge from anions to cations, so they compare only between sites with like neighbours, and to about 0.03 electron. In our tests such counts followed large changes of a gradient, but not always those of about 10%.", "Vzz at other sites: La +1.79, Co −5.19, Ni1 −3.05, Ni2 −0.96.", "At another element's site that isn't called unsure, a coarser mesh of k-points may change the gradient by up to a quarter, or by 0.04 × 10²¹ V/m² where it is small.", "The remaining notes are on the crystal's structure and ground state.", "The magnetic order is undecided, since the lowest states are too close to rank with confidence."]}, "run_times": {"this_property": ["r²SCAN single point with electric field gradients, 2 runs (20 atoms, spin-polarised): 84 s (256 k-points) and 89 s (484 k-points) on 16 vCPUs (AMD EPYC).", "r²SCAN single point (20 atoms, 256 k-points, spin-polarised): 1.7 min on 16 vCPUs (AMD EPYC).", "Together these used 74 vCPU-minutes."]}}